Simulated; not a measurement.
{"material": "amorphous SiO₂/largely crystalline HfO₂ with an oxide layer of 75% Al and 25% Eu", "family": "dipole layers between amorphous silica and largely crystalline hafnia", "design": {"dopant": "Eu", "codopant": "Al", "share": 75}, "added_cations_1e14_per_cm2": {"Al": 5.44, "Eu": 1.81}, "method": "Learned potentials made this structure. NEP89 quenched the two films, and PET-MAD relaxed them, and then, with every mass set to 25 u, melted the middle of the stack at 5000 K, held it at 3200 K for 4.5 ps, cooled it to 1400 K in 9 ps and then to 100 K, and relaxed it. r²SCAN in VASP at 420 eV (PAW, Γ point, dipole correction) then relaxed it for up to 12 steps, towards 0.12 eV/Å. Atoms tagged 0 stayed where the potentials put them, and those tagged 2 moved as one body. A threshold shift is the vacuum step of a blank, which is the same stack with a layer of HfO₂, less this stack's. The learned potential is poor for open 4f shells, so it melted Y in place of Eu, and only the DFT relaxation tells the two apart. There Eu is trivalent, with its 4f electrons held in the core, so their levels are left out of the gap. Our DFT code has no PAW file of Eu, Gd or Yb with 4f in the core, so VASP calculated these cells. The undoped ones are our DFT code's.", "check_against_measurements": "This method missed its check: for six elements, differences between mean shifts were 0.32 V off, where 0.25 was allowed and predicting no change gives 0.44. That supports a large change's direction, and not its size. The other quantities are unchecked. Measured with Al alone, in other stacks: +40 mV for each 10¹⁴/cm² (Suarez-Segovia et al., IEEE Electron Device Letters), and +0.12 V for 0.56 nm of its oxide (Zheng et al., IEEE Transactions on Electron Devices, 2022). No measured shift was compared for Eu.", "limits": "There is no silicon channel, gate metal or fixed charge, and the layer was put at the interface by hand. The potentials have no explicit long-range electrostatics. PET-MAD's energies favour large dipoles more than r²SCAN's do, so it probably exaggerates differences between layers. The slab's free faces can set its gap. The melt's height is fixed by an assumed volume for each oxide, which the added thickness mostly repeats.", "note": "This is one small glass. Its step scatters from glass to glass by 0.6 to 1.2 V, depending on the layer, so only the mean of many is a prediction. A state's shares are of its weight inside VASP's PAW spheres, and another division would give other shares.", "zero_of_the_shifts": "The blank only adds HfO₂ to HfO₂, which should shift nothing, yet its vacuum step lies 0.26 ± 0.05 V from that of the stack with no layer, for an unknown cause. So the zero of these shifts is unsure by about that much, and those from the blank were mostly more negative than the measured ones.", "threshold_shift_of_all_cells_V": {"mean": 0.061, "standard_error": 0.088, "cells": 125, "mean_from_the_stack_with_no_layer": 0.329}, "r2SCAN": {"vacuum_step_hafnia_less_silica_eV": -1.22, "slab_gap_eV": 4.162, "highest_filled_state_shares": {"O": 0.99, "Si": 0.01, "Hf": 0.0, "Al": 0.0, "Eu": 0.0}, "lowest_empty_state_shares": {"O": 0.15, "Si": 0.0, "Hf": 0.84, "Al": 0.0, "Eu": 0.01}, "threshold_shift_V": -0.329, "largest_force_left_eV_per_angstrom": 0.119, "dopants": {"Al": {"effective_coordination_number": 4.18, "oxygen_bond_angstrom": 1.8, "share_of_its_oxygens_on_Si": 0.41, "share_of_its_oxygens_on_Hf": 0.55}, "Eu": {"effective_coordination_number": 5.15, "oxygen_bond_angstrom": 2.326, "share_of_its_oxygens_on_Si": 0.36, "share_of_its_oxygens_on_Hf": 0.45}}, "Si_O_Si_bridges": 42, "oxygens_on_one_Si": 12, "O_O_bonds": 0}, "structure_from_the_learned_potentials": {"cell_angstrom": [10.5, 10.5, 29.0], "elements": "O O Si O O O O O O O Si O O O Si Si O O Si Si O O Si Si O O Si O Si Si O Si Si Si Si Si O Si Si O Si O Si O O O O O Si O O O O O O Si O O O O O O O Si O O Si O O O O O Hf O O Hf O O O O O Hf Hf Hf O Hf O O O O Hf O O O Hf O O Hf Hf O O O O O O O Hf O O O Hf Hf Hf O O O O O O O O Hf O O O Hf Hf Hf O Hf O Hf O O Hf O O O O Hf Hf Hf O O Al O Eu O Al O Al Eu Al Al O O O O O O Al O O O", "tags": "01011101001011010000100101111100011100000000010100001111011111011111100021121221221111222221221111221121121221112112212122112112122221121122122111111111111111111111", "positions_angstrom": [[8.918, 8.432, 8.497], [1.083, 9.038, 13.033], [9.775, 1.052, 7.263], [7.721, 10.022, 10.19], [9.677, 8.672, 11.186], [5.658, 0.77, 11.213], [4.837, 8.443, 8.095], [9.456, 0.079, 13.168], [6.283, 1.078, 8.711], [0.777, 1.049, 6.676], [5.973, 7.262, 11.233], [5.702, 6.305, 5.666], [0.641, 0.273, 11.105], [4.969, 6.671, 10.096], [7.134, 6.383, 6.539], [1.51, 8.378, 14.428], [3.78, 4.45, 5.412], [2.109, 9.531, 5.551], [1.842, 8.138, 6.392], [5.511, 2.351, 8.065], [5.155, 7.945, 19.5], [2.535, 3.349, 7.365], [4.111, 5.93, 6.062], [7.978, 3.74, 10.51], [6.579, 3.515, 7.842], [9.045, 9.74, 15.625], [0.526, 1.446, 10.014], [2.483, 2.529, 11.98], [9.096, 0.637, 14.683], [8.492, 8.615, 10.071], [4.159, 5.885, 7.686], [8.142, 3.76, 7.564], [2.794, 3.078, 8.934], [8.663, 4.571, 13.228], [1.531, 3.662, 11.268], [10.424, 9.774, 12.138], [8.94, 2.442, 6.964], [2.239, 0.499, 6.249], [9.228, 8.556, 6.906], [8.087, 7.658, 6.137], [5.133, 6.892, 8.529], [8.111, 5.044, 6.539], [3.501, 2.99, 6.101], [4.367, 2.756, 9.134], [4.866, 2.257, 6.591], [0.18, 2.859, 10.754], [2.849, 6.98, 5.743], [6.421, 4.216, 10.877], [3.508, 9.333, 8.424], [3.264, 0.193, 7.53], [6.653, 6.576, 8.081], [2.259, 8.384, 7.961], [7.453, 7.474, 10.61], [1.631, 4.776, 12.446], [9.764, 3.762, 14.032], [4.555, 10.063, 11.378], [0.204, 7.961, 6.449], [2.239, 4.243, 9.89], [7.851, 2.116, 10.645], [5.863, 6.207, 12.46], [5.327, 8.661, 11.68], [1.453, 9.388, 15.796], [8.663, 4.085, 9.075], [6.919, 0.887, 10.184], [3.662, 9.805, 10.014], [8.863, 4.48, 11.626], [5.914, 4.596, 12.388], [1.941, 1.723, 9.285], [8.592, 6.098, 13.688], [9.102, 10.183, 6.654], [2.8, 1.732, 5.318], [9.939, 0.973, 8.883], [10.357, 8.017, 23.255], [5.066, 10.442, 19.965], [8.612, 10.293, 20.082], [6.857, 2.769, 23.258], [8.503, 5.193, 20.059], [1.61, 4.062, 23.629], [3.357, 1.294, 21.868], [3.199, 7.679, 17.634], [10.356, 9.269, 21.672], [3.357, 2.768, 23.255], [1.445, 1.24, 18.439], [10.281, 8.991, 19.566], [6.655, 10.109, 17.654], [7.002, 8.883, 15.994], [8.607, 1.624, 23.682], [3.357, 6.545, 21.87], [6.858, 6.544, 21.869], [8.606, 9.312, 23.63], [8.608, 5.432, 22.157], [10.425, 5.321, 18.665], [10.358, 6.546, 21.866], [1.606, 1.622, 23.68], [0.246, 3.509, 15.777], [5.069, 5.163, 20.041], [0.036, 10.232, 17.987], [10.128, 3.584, 19.58], [3.357, 8.018, 23.257], [5.107, 1.622, 23.681], [1.567, 10.447, 20.06], [0.054, 7.67, 17.705], [10.357, 1.295, 21.869], [4.608, 3.875, 13.055], [3.884, 4.88, 17.739], [5.108, 6.872, 23.682], [5.133, 6.426, 18.163], [6.856, 9.268, 21.673], [10.356, 4.019, 21.675], [3.135, 8.152, 14.576], [6.858, 9.373, 19.548], [6.852, 3.909, 19.598], [6.858, 8.017, 23.256], [1.592, 7.918, 19.72], [2.146, 5.3, 19.84], [5.103, 4.063, 23.63], [8.604, 4.064, 23.632], [6.197, 8.924, 14.249], [6.857, 1.295, 21.87], [5.256, 2.697, 19.184], [8.61, 6.872, 23.682], [5.107, 0.182, 22.157], [8.391, 7.943, 19.146], [1.539, 2.656, 19.894], [3.357, 4.018, 21.672], [3.442, 3.744, 19.54], [8.754, 6.241, 18.04], [1.606, 0.182, 22.154], [2.982, 2.432, 17.773], [5.107, 5.432, 22.157], [5.106, 9.312, 23.63], [8.606, 0.183, 22.156], [6.857, 4.017, 21.674], [9.483, 5.105, 16.296], [3.314, 8.994, 19.592], [1.605, 9.313, 23.628], [10.226, 1.564, 15.336], [1.696, 4.804, 16.7], [3.357, 9.267, 21.672], [10.357, 2.768, 23.258], [1.662, 6.255, 18.143], [1.606, 5.432, 22.157], [1.606, 6.872, 23.682], [5.768, 7.534, 16.719], [4.506, 9.276, 14.147], [7.069, 3.927, 13.406], [5.718, 2.035, 14.15], [3.054, 10.26, 17.956], [10.376, 9.104, 16.616], [2.335, 3.301, 14.916], [3.147, 9.118, 16.499], [4.928, 1.119, 17.624], [2.792, 3.679, 13.264], [3.262, 3.677, 16.445], [7.556, 1.164, 14.728], [0.436, 7.292, 14.921], [4.396, 10.147, 15.735], [6.887, 5.322, 18.051], [4.833, 2.719, 15.947], [8.386, 7.4, 16.277], [9.395, 6.461, 15.151], [8.389, 2.686, 19.388], [0.141, 2.663, 17.734], [4.006, 10.402, 12.877]]}, "structure_after_r2SCAN": {"cell_angstrom": [10.5, 10.5, 29.0], "elements": "O O Si O O O O O O O Si O O O Si Si O O Si Si O O Si Si O O Si O Si Si O Si Si Si Si Si O Si Si O Si O Si O O O O O Si O O O O O O Si O O O O O O O Si O O Si O O O O O Hf O O Hf O O O O O Hf Hf Hf O Hf O O O O Hf O O O Hf O O Hf Hf O O O O O O O Hf O O O Hf Hf Hf O O O O O O O O Hf O O O Hf Hf Hf O Hf O Hf O O Hf O O O O Hf Hf Hf O O Al O Eu O Al O Al Eu Al Al O O O O O O Al O O O", "tags": "01011101001011010000100101111100011100000000010100001111011111011111100021121221221111222221221111221121121221112112212122112112122221121122122111111111111111111111", "positions_angstrom": [[8.918, 8.432, 8.497], [1.166, 8.913, 12.902], [9.775, 1.052, 7.263], [7.733, 9.999, 10.188], [9.717, 8.592, 11.112], [5.687, 0.724, 11.222], [4.837, 8.443, 8.095], [9.538, -0.013, 13.051], [6.283, 1.078, 8.711], [0.777, 1.049, 6.676], [5.942, 7.229, 11.25], [5.702, 6.305, 5.666], [0.725, 0.18, 11.018], [4.953, 6.656, 10.093], [7.134, 6.383, 6.539], [1.616, 8.198, 14.264], [3.78, 4.45, 5.412], [2.109, 9.531, 5.551], [1.842, 8.138, 6.392], [5.511, 2.351, 8.065], [5.28, 7.766, 19.296], [2.535, 3.349, 7.365], [4.111, 5.93, 6.062], [7.985, 3.713, 10.497], [6.579, 3.515, 7.842], [9.146, 9.584, 15.473], [0.553, 1.405, 9.998], [2.54, 2.465, 11.901], [9.165, 0.5, 14.572], [8.486, 8.582, 10.061], [4.159, 5.885, 7.686], [8.142, 3.76, 7.564], [2.794, 3.078, 8.934], [8.677, 4.469, 13.201], [1.544, 3.61, 11.266], [10.505, 9.675, 12.043], [8.94, 2.442, 6.964], [2.239, 0.499, 6.249], [9.228, 8.556, 6.906], [8.087, 7.658, 6.137], [5.133, 6.892, 8.529], [8.111, 5.044, 6.539], [3.501, 2.99, 6.101], [4.367, 2.756, 9.134], [4.866, 2.257, 6.591], [0.196, 2.791, 10.782], [2.849, 6.98, 5.743], [6.429, 4.188, 10.849], [3.508, 9.333, 8.424], [3.264, 0.193, 7.53], [6.653, 6.576, 8.081], [2.259, 8.384, 7.961], [7.409, 7.484, 10.62], [1.658, 4.682, 12.479], [9.788, 3.642, 13.978], [4.543, 10.05, 11.376], [0.204, 7.961, 6.449], [2.216, 4.235, 9.89], [7.862, 2.089, 10.636], [5.86, 6.153, 12.46], [5.22, 8.595, 11.734], [1.557, 9.18, 15.65], [8.663, 4.085, 9.075], [6.936, 0.861, 10.172], [3.67, 9.805, 10.011], [8.887, 4.436, 11.6], [5.93, 4.54, 12.374], [1.947, 1.717, 9.251], [8.595, 5.988, 13.677], [9.102, 10.183, 6.654], [2.8, 1.732, 5.318], [9.939, 0.973, 8.883], [10.476, 7.821, 23.087], [5.193, 10.243, 19.805], [8.739, 10.104, 19.927], [6.975, 2.573, 23.09], [8.614, 5.011, 19.913], [1.728, 3.866, 23.462], [3.475, 1.098, 21.7], [3.316, 7.483, 17.471], [10.474, 9.073, 21.504], [3.475, 2.572, 23.088], [1.554, 1.068, 18.315], [10.413, 8.821, 19.414], [6.809, 9.856, 17.51], [7.109, 8.682, 15.842], [8.726, 1.428, 23.514], [3.475, 6.349, 21.702], [6.976, 6.348, 21.702], [8.724, 9.116, 23.462], [8.726, 5.236, 21.989], [10.546, 5.173, 18.577], [10.476, 6.35, 21.698], [1.724, 1.426, 23.512], [0.333, 3.347, 15.673], [5.188, 4.996, 19.886], [0.16, 10.06, 17.836], [10.245, 3.412, 19.428], [3.476, 7.822, 23.089], [5.225, 1.426, 23.513], [1.681, 10.262, 19.908], [0.186, 7.504, 17.568], [10.475, 1.099, 21.701], [4.629, 3.802, 13.008], [4.032, 4.676, 17.585], [5.226, 6.676, 23.514], [5.255, 6.234, 17.981], [6.974, 9.072, 21.505], [10.474, 3.823, 21.507], [3.24, 7.975, 14.365], [7.001, 9.162, 19.401], [6.968, 3.744, 19.448], [6.977, 7.821, 23.089], [1.726, 7.746, 19.569], [2.28, 5.122, 19.682], [5.221, 3.867, 23.462], [8.722, 3.868, 23.464], [6.346, 8.798, 14.082], [6.976, 1.099, 21.702], [5.37, 2.537, 19.077], [8.728, 6.676, 23.514], [5.225, -0.014, 21.989], [8.528, 7.759, 19.033], [1.638, 2.466, 19.768], [3.475, 3.822, 21.504], [3.564, 3.572, 19.396], [8.875, 6.063, 17.933], [1.724, -0.014, 21.986], [3.087, 2.253, 17.674], [5.225, 5.236, 21.989], [5.225, 9.116, 23.462], [8.724, -0.013, 21.989], [6.975, 3.821, 21.506], [9.615, 4.973, 16.222], [3.444, 8.803, 19.439], [1.723, 9.117, 23.46], [10.295, 1.428, 15.226], [1.804, 4.626, 16.613], [3.476, 9.071, 21.504], [10.476, 2.572, 23.09], [1.755, 6.094, 18.018], [1.724, 5.236, 21.989], [1.724, 6.676, 23.514], [5.901, 7.292, 16.507], [4.634, 9.077, 13.99], [7.092, 3.835, 13.348], [5.718, 1.775, 13.948], [3.153, 10.069, 17.813], [10.462, 8.934, 16.473], [2.371, 3.103, 14.839], [3.24, 8.932, 16.365], [5.088, 0.925, 17.498], [2.847, 3.567, 13.223], [3.352, 3.481, 16.337], [7.623, 1.012, 14.616], [0.562, 7.085, 14.732], [4.539, 9.88, 15.618], [7.014, 5.162, 17.918], [4.875, 2.521, 15.792], [8.551, 7.284, 16.204], [9.519, 6.319, 15.069], [8.502, 2.536, 19.21], [0.266, 2.501, 17.606], [4.077, 10.405, 12.904]]}, "run_times": ["melt and quench of 2 cells with the learned potential PET-MAD, 64 runs (164 atoms): 3,118 to 6,490 s each on 4 vCPUs (AMD EPYC).", "r²SCAN relaxation in VASP, 128 runs (164 atoms): 824 to 10,440 s each on 16 vCPUs (AMD EPYC, Intel Xeon).", "HSE06 single point in VASP, 4 runs (164 atoms): 1,146 to 2,116 s each on 16 vCPUs (AMD EPYC)."]}